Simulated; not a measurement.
{"property": "XPS core-level shifts at a defect", "host": "monoclinic HfO₂", "formula": "HfO2", "space_group": "P2_1/c", "defect": "C on a site of O next to In on a site of Hf", "symbol": "C_O–In_Hf(+3)", "charge": 3, "series": ["Core-level shifts of C in monoclinic HfO₂", "Core-level shifts of In in monoclinic HfO₂", "Core-level shifts of the host's atoms around a guest on a site of O next to In on a site of Hf in monoclinic HfO₂"], "method": "Every value is calculated by DFT, and not measured, in the plane-wave PAW program VASP 6.6.1. The cell has 144 sites, on a lattice from r²SCAN in our DFT code, with one mean-value k-point, a cutoff of 410 eV and the PAW files C, Hf_sv_GW, In_d and O. The start is the lowest state of this charge in an earlier search of many sites, shapes and spins, in r²SCAN and HSE06. Its relaxation is in the meta-GGA r²SCAN, as a closed shell. That state's bonds, charges and core levels are used to choose at most three atoms, within 5.5 Å of the defect. On that structure, r²SCAN, the screened hybrid HSE06 and the GGA PBEsol give each one's binding energy as the difference of two total energies (ΔSCF), without and with a whole core hole. Its electron leaves the cell, the valence electrons relax, and the atoms and the other core electrons are held. The hole has no spin, and there is no spin–orbit coupling. Such an energy holds a constant of the PAW file, so only its shift is given, from a reference in the same supercell. Our own code aligns each cell with the perfect one by its far atoms' core levels, and takes out the potential of a charged defect's images, as Kumagai and Oba's point charges (Phys. Rev. B 89, 195205) in the crystal's calculated static permittivity. Bader charges are from critic2, with the smooth valence density summed in the whole density's basins, so they can differ from all-electron ones. The warm-ups start from neutral atoms' density, which in a charged cell draws a harmless warning from VASP's mixer (BRMIX).", "definitions": "A positive shift is to a higher binding energy. It's that between two peaks of one sample, with one Fermi level, in the limit of few defects. A defect that moves the Fermi level also moves all the peaks together, which isn't counted. A charged defect's own potential is counted, with no screening by free carriers or by a nearby defect of the other sign. The initial-state part is from the Kohn–Sham core level in the ground state, and the screening part is the rest, which is negative where the electrons screen the hole better than at the reference. The final state is the one that an SCF with a closed shell reached, and there are no satellites, widths or intensities. Few atoms lie beside a dilute defect, so a shift doesn't show that its peak could be seen. A small v is a vacancy.", "lab_check": "This method missed its lab check, whose mark was a mean miss of 25%. On 36 shifts of a host's atom with one or two known bonds changed, r²SCAN's mean miss was 0.63 eV, or 56% of the measured shifts' mean size (59% in HSE06 and 52% in PBEsol). Of the 34 that were measured at 0.3 eV or more, it gave 33 the right sign and 1 almost no shift, but it gave the smaller shift of Si–H in silicon the wrong sign. All are lines of O, C, Si, Ge or As, so no metal's line was checked, and none was measured at a lone defect in a bulk crystal. They are of the same bond at a surface, at an interface or in a film, where its strain, screening and charge differ. Our shift was too large in 13 of the 14 where our defect was charged (mostly O–H), and too small in 15 of the 22 where it was neutral. On 6 shifts between two forms of a guest, mostly in heavily doped or implanted samples, r²SCAN's mean miss was 2.55 eV (89%), with every sign right. Most of that miss is from two shifts in SiO₂ between forms of opposite charge, which it made about 2.5 times too large.", "known_error": "In our tests in r²SCAN, a cell about twice as large moved 35 shifts at 16 charged defects by a mean 0.02 eV (1.5% of their mean size) and at most 0.08, and 12 shifts at 6 neutral ones by a mean 0.04 eV (6%) and at most 0.15, at a deep defect in silicon. A cutoff of 600 eV with harder PAW files for the light elements moved 20 shifts by a mean 0.01 eV (0.7%). Like atoms' core levels in the perfect cells differ by up to 0.04 eV, and mostly by under 0.01, so a shift of under 0.1 eV means little. Searching 61 defects again, with three times the random moves, found a lower state at 7 of their 183 stable charges (4%).", "lines": [{"line": "C 1s", "atom": "C1", "which": "the defect's own C", "neighbours_in_r²SCAN": "3 O at 1.40 to 1.45 Å, 1 In at 2.15 Å and 2 Hf at 2.77 to 2.82 Å", "Bader_charge_in_r²SCAN_e": 1.27, "against": "the line of C_i(+4) in the same crystal", "shift_eV": {"r²SCAN": -3.14, "HSE06": -3.2, "PBEsol": -2.87}, "agreement_between_methods": "The three methods agree on the sign. They span 0.33 eV, or 11% of their mean size.", "parts_in_r²SCAN_eV": {"initial_state": -2.36, "screening": -0.78}, "alignment_and_images_included_in_r²SCAN_eV": -0.21, "reference_sites_in_r²SCAN": [{"neighbours": "4 O at 1.39 to 1.43 Å and 4 Hf at 2.61 to 2.81 Å", "Bader_charge_e": 2.1}]}, {"line": "In 3d", "atom": "In2", "which": "the defect's own In", "neighbours_in_r²SCAN": "4 O at 2.03 to 2.36 Å and 1 C at 2.15 Å", "Bader_charge_in_r²SCAN_e": 1.66, "against": "the line of In_Hf(-1) in the same crystal", "shift_eV": {"r²SCAN": 0.94, "HSE06": 0.99, "PBEsol": 0.92}, "agreement_between_methods": "The three methods agree on the sign. They span 0.07 eV, or 7% of their mean size.", "parts_in_r²SCAN_eV": {"initial_state": 1.24, "screening": -0.3}, "alignment_and_images_included_in_r²SCAN_eV": 0.74, "reference_sites_in_r²SCAN": [{"neighbours": "7 O at 2.10 to 2.39 Å", "Bader_charge_e": 2.01}]}, {"line": "O 1s", "atom": "O3", "which": "the O whose bonds the defect changes most, or one of several such, which is on or near a site of its own, 1.4 Å from the nearest part of the defect", "neighbours_in_r²SCAN": "1 C at 1.40 Å and 2 Hf at 2.13 to 2.18 Å", "Bader_charge_in_r²SCAN_e": -1.26, "against": "the line of O on the same kind of site in the perfect crystal", "shift_eV": {"r²SCAN": 2.44, "HSE06": 2.47, "PBEsol": 2.38}, "shift_from_the_mean_line_of_all_its_sites_eV": {"r²SCAN": 2.19, "HSE06": 2.21, "PBEsol": 2.15}, "agreement_between_methods": "The three methods agree on the sign. They span 0.09 eV, or 4% of their mean size.", "parts_in_r²SCAN_eV": {"initial_state": 2.12, "screening": 0.32}, "alignment_and_images_included_in_r²SCAN_eV": 0.55, "reference_sites_in_r²SCAN": [{"share": 0.5, "neighbours": "4 Hf at 2.14 to 2.25 Å", "Bader_charge_e": -1.35, "shift_from_the_mean_eV": 0.24}, {"is_this_atom's": true, "share": 0.5, "neighbours": "3 Hf at 2.04 to 2.14 Å", "Bader_charge_e": -1.29, "shift_from_the_mean_eV": -0.24}]}], "structure_in_r²SCAN": {"shape": "One C lies between the sites, with 3 O at 1.40 to 1.45 Å, 1 In at 2.15 Å and 2 Hf at 2.77 to 2.82 Å. One In lies between the sites, with 4 O at 2.03 to 2.36 Å and 1 C at 2.15 Å. A 7-fold site of Hf is empty, 1.15 Å from the C and 1.08 Å from the In. A 3-fold site of O is empty, 2.38 Å from the C and 1.76 Å from the In. The two empty sites are 2.05 Å apart. Those two atoms are 2.15 Å apart. The empty site of O is of kind 2 of 2, which has 3 Hf at 2.04 to 2.14 Å in the perfect crystal.", "largest_force_eV_per_Å": 0.04, "triplet_above_the_closed_shell_at_this_structure_and_k_point_eV": 2.79, "nearest_and_most_shifted_atoms": {"columns": "atom, x, y and z (Å from the defect's middle), Bader charge (e), and initial-state shift (eV; C 1s, Hf 4f, In 3d and O 1s) from its own site in the perfect crystal, or for one of the defect's own atoms from its reference", "rows": ["C1 0.794 0.256 -0.976 +1.27 -2.36", "In2 -0.113 0.113 0.973 +1.66 +1.24", "O3 -0.028 0.729 -2.007 -1.26 +2.12", "O4 1.456 -0.972 -1.251 -1.27 +1.66", "O5 1.839 1.262 -0.927 -1.24 +1.67", "O6 -0.690 2.057 0.890 -1.26 +0.29", "O7 1.317 -1.233 1.662 -1.32 +0.52", "O8 -1.424 -1.218 2.060 -1.33 +1.50", "O9 -3.193 -1.182 -0.942 -1.37 +1.17", "Hf10 -2.498 -2.437 0.644 +2.61 +0.80", "Hf11 -2.005 -0.037 -2.206 +2.62 +0.94", "O12 1.624 1.423 1.885 -1.33 +0.21", "O13 -0.839 -1.642 -2.675 -1.29 +0.64", "O14 -0.645 -3.231 0.798 -1.30 +0.79", "Hf15 3.275 -0.089 -2.161 +2.64 +0.45", "O16 -1.072 1.016 3.434 -1.30 +0.53", "O17 -3.458 -3.792 1.785 -1.32 +0.95"]}, "references": {"C_i(+4)": "One C lies between the sites, with 4 O at 1.39 to 1.43 Å and 4 Hf at 2.61 to 2.81 Å. Of the host's other atoms, these have drawn apart: Hf–O from 2.14 to 2.90 Å, O–Hf from 2.16 to 2.97 Å and Hf–O from 2.14 to 2.81 Å.", "In_Hf(-1)": "One In lies on a 7-fold site of Hf, with 7 O at 2.10 to 2.39 Å."}, "primitive_cell_Å": ["5.1136 0.0000 -0.0068", "0.0000 5.1816 0.0000", "-0.8647 0.0000 5.2237"], "supercell_matrix": [[-1, 2, -1], [1, 2, 1], [2, -1, -1]], "nearest_image_Å": 12.4}, "run_times": ["r²SCAN relaxation in VASP, with core levels and a triplet's single point, 3 runs (144 to 145 atoms): 564 to 1,398 s each on 16 vCPUs (AMD EPYC).", "r²SCAN relaxation of the perfect cell in VASP, with core levels and Bader charges (144 atoms): 341 s on 16 vCPUs (AMD EPYC).", "r²SCAN single point in VASP, and its Bader charges in critic2, 4 runs (144 to 145 atoms): 246 to 371 s each on 16 vCPUs (AMD EPYC).", "r²SCAN single points without a core hole and with each, in VASP, from a semilocal warm-up, 4 runs (144 to 145 atoms): 415 to 1,536 s each on 16 vCPUs (AMD EPYC, Intel Xeon).", "HSE06 single point without a core hole, in VASP, from a semilocal warm-up, 4 runs (144 to 145 atoms): 1,096 to 2,418 s each on 16 vCPUs (AMD EPYC, Intel Xeon).", "HSE06 single point with a core hole, in VASP, from a semilocal warm-up, 7 runs (144 to 145 atoms): 1,254 to 2,178 s each on 16 vCPUs (AMD EPYC, Intel Xeon).", "PBEsol single points without a core hole and with each, in VASP, from a semilocal warm-up, 4 runs (144 to 145 atoms): 272 to 549 s each on 16 vCPUs (AMD EPYC).", "PBEsol single point without a core hole, in VASP, from a semilocal warm-up (144 atoms): 222 s on 16 vCPUs (AMD EPYC)."]}